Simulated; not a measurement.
{"formula": "Ag2Cr2O7", "space_group": "P-1", "property": "Bader charges", "method": {"name": "r²SCAN, with Bader's analysis of the density", "program": "our DFT code", "known_error": "In our tests on over 100 crystals, our DFT code's and VASP's mean charges of an element differed by 0.01 e in the median, and by about 0.3 e at most, in perchlorates, where our DFT code's match a calculation with all the electrons."}, "notes": ["Sites are numbered by element in the order of the structure's list, and are given only where an element's atoms differ by 0.05 e or more.", "A Bader charge is not an oxidation state: in a salt it's usually smaller, and in an alloy it also counts how the atoms share the space.", "Our own script averages the atoms' charges, and gives any maximum of the density on a bond between two like atoms of a non-metal or metalloid to those atoms.", "The remaining notes are on the crystal's structure and ground state.", "A crystal with this formula and space group has been made, but this one began from another, predicted structure, and needn't have the same arrangement of atoms.", "The gap in r²SCAN is typically 20 to 30% too narrow, by our tests."], "caution": "The crystal's structure or ground state is in some doubt; see the notes after the results.", "structure": {"cell": {"a": 6.791, "b": 6.983, "c": 7.046, "alpha": 66.88, "beta": 81.02, "gamma": 81.09}, "sites": [["Ag", "2i", 0.0636, 0.2349, 0.2458], ["Ag", "2i", 0.3572, 0.4065, 0.7275], ["Cr", "2i", 0.1324, 0.729, 0.2455], ["Cr", "2i", 0.406, 0.8736, 0.8158], ["O", "2i", -0.0172, 0.6178, 0.1671], ["O", "2i", 0.0125, 0.8549, 0.3854], ["O", "2i", 0.2524, 0.9105, 0.0274], ["O", "2i", 0.2826, 0.745, 0.7323], ["O", "2i", 0.304, 0.5548, 0.369], ["O", "2i", 0.4403, 0.1052, 0.6522], ["O", "2i", 0.3842, 0.2617, 0.0973]], "relaxed_in": "r²SCAN", "starting_structure": "a calculated one from the Alexandria database"}, "values": {"mean_charges_e": {"Ag": 0.9, "Cr": 2.16, "O": -0.87}, "charges_of_unlike_sites_e": {"O1": -0.9, "O2": -0.84, "O3": -0.99, "O4": -0.86, "O5": -0.85, "O6": -0.79, "O7": -0.88}, "mean_basin_volumes_Å3": {"Ag": 17.4, "Cr": 7.3, "O": 14.5}}, "ground_state": {"method": "r²SCAN", "program": "our DFT code", "energy_above_hull_meV_per_atom": 0, "magnetic_order": "none"}, "notes_on_the_results": {"notes": ["The remaining notes are on the crystal's structure and ground state.", "The crystal's relaxation moved far from the starting structure."]}, "run_times": {"this_property": ["Our DFT code, r²SCAN single point with Bader charges (22 atoms, 144 k-points): 15 s on 16 vCPUs (AMD EPYC)."]}}